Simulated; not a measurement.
{"formula": "BaZnAm2S5", "space_group": "I4/mcm", "property": "magnetic ground state among collinear orders", "method": {"name": "r²SCAN", "program": "dft", "known_error": "On compounds of Ce, Yb and the actinides in our tests, it told rightly whether a magnet has a net moment or is an antiferromagnet in 29 of 41, and gave moments to 30 of 43 that have no magnetic order."}, "notes": ["The moments are spins alone, and a site's is that within a sphere whose radius is about 0.4 of its atom's shortest bond.", "A label such as S1 counts that element's sites, in the structure's order.", "The values with spin–orbit coupling rest on a further run, with no atom moved and the spins started along c. All the others leave it out.", "The polarisation is averaged over about 0.1 eV.", "Nearly all the compounds of Am from which the hull is built are copies of like elements' compounds, so a missing competing phase is likelier than usual.", "A partly filled 5f shell has several states in r²SCAN, and a calculation can end in one that is up to 0.1 eV per atom above the lowest, with another gap and another ranking of the magnetic orders. In our tests against measurement, r²SCAN bound trivalent americium too weakly, by about 0.8 eV for each Am atom, and tetravalent by 0.4. So it can make americium divalent where it really isn't.", "The moments on americium are the spins alone, without the orbital moment. In trivalent americium, the usual kind, the orbital moment cancels the spin, so americium may really have no moment.", "r²SCAN can give a metal moments that are too large, or that the real one lacks, and can choose the wrong order."], "caution": "Some of these results are doubtful; see the notes after them.", "structure": {"cell": {"a": 7.779, "c": 13.682}, "sites": [["Ba", "4a", 0, 0, 0.25], ["Zn", "4b", 0, 0.5, 0.25], ["Am", "8h", 0.1641, 0.6641, 0], ["S", "4c", 0, 0, 0], ["S", "16l", 0.1509, 0.6509, 0.3654]], "relaxed_in": "r²SCAN", "starting_structure": "a guess, made by putting other elements into another crystal's structure, with its cell estimated from like compounds, by learned potentials and a fit to DFT's volumes"}, "values": {"magnetic_order": "ferromagnetic", "kind_of_order_is_decided_in_this_method": true, "net_moment_μB_per_formula_unit": 12.0, "magnetisation_T": 0.68, "site_moments_μB": {"Am": 5.88, "S1": -0.18, "S2": -0.08}, "spin_polarisation_at_fermi_level_percent": 100, "whole_band_gap_of_the_insulating_spin_eV": 2.73, "with_spin_orbit": {"sizes_of_spin_moments_μB": {"Am": 5.67, "S": 0.08}, "net_spin_moment_μB_per_formula_unit": 11.68}, "without_it_on_the_same_k_points": {"sizes_of_spin_moments_μB": {"Am": 5.88, "S": {"from": 0.08, "to": 0.18}}, "net_spin_moment_μB_per_formula_unit": 12.0}, "list_of_orders": [{"order": "parallel spins", "energy_meV_per_magnetic_atom": 0}, {"order": "spins opposed in none of the Am–Am pairs at 3.61 Å, none at 4.11 Å, none at 5.82 Å and half at 7.10 Å", "energy_meV_per_magnetic_atom": 6.9}, {"order": "spins opposed in none of the Am–Am pairs at 3.61 Å, none at 4.11 Å, none at 5.82 Å and all at 7.10 Å", "energy_meV_per_magnetic_atom": 11.7}, {"order": "spins opposed in all of the Am–Am pairs at 3.61 Å, half at 4.11 Å, all at 5.82 Å and none at 7.10 Å", "energy_meV_per_magnetic_atom": 41}]}, "ground_state": {"method": "r²SCAN", "program": "dft", "energy_above_hull_meV_per_atom": 44}, "notes_on_the_results": {"notes": ["By their coarse meshes of k-points, the list's energies can be several meV off.", "The pairs that S bridges at over 140° are Am–S–Am at 5.82 Å (180°).", "This is the lowest state found from nine collinear starts. The list's distances and energies, per Am, are from rougher runs with fewer k-points, on the structure relaxed from parallel spins. With the two compared states relaxed and with the full k-points, the best other state of short period (spins opposed in none of the pairs at 3.61 Å, none at 4.11 Å, none at 5.82 Å and all at 7.10 Å) lies 10.8 meV per Am higher. An order that turns over less often, as with two layers up and two down, or unevenly, as with one spin in four, lies closer to parallel spins, at +6.7 meV per Am with the full k-points, but isn't counted as the best other state. The list leaves out further states, from +43 up.", "It is a half-metal, with its gap in the minority spin. r²SCAN puts the filled 5f levels of americium too high and the empty ones too low, which can close a gap, and then makes its magnetic order and spin polarisation unreliable.", "Spin–orbit coupling takes the ground state's density of states at the Fermi level from 0.62 to 0.92 per eV per atom. So large a change may come from a sharp peak, and is then unreliable."]}}